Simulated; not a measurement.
{"material": "ZrRuSi on Si(001)", "family": "metallic compounds on silicon and germanium", "design": {"semiconductor": "Si", "face": "(001)", "contact": "ZrRuSi"}, "name": "ZrRuSi on Si(001)", "semiconductor": "Si", "semiconductor_face": "(001)", "contact": "ZrRuSi", "contact_structure": "relaxed from COD 1527597", "contact_space_group": "P-62m", "spin": "none, so any magnetic order is left out", "terminating_element": null, "segregated_element": null, "method": "Periodic cells of alternating semiconductor and contact, each with two interfaces and its own orientation of the contact, which takes the strain. The learned potential PET-MAD chose each cell's endings and arrangement. Our DFT code then relaxed all but the semiconductor's middle in r²SCAN (PAW, 480 eV). A barrier joins r²SCAN's Fermi level to the bulk's HSE06 band edges through the electrostatic potential in that middle, with spin–orbit coupling in the valence edge. It and the interface energy are means of the cell's two interfaces. The interface energy is against the bulk semiconductor and the strained contact, whose strain energy is the learned potential's, at the chemical potentials given, which are in the middle of any range that is left free, and against the pure element for any added atoms. That with no reservoir has each cell at the potentials that favour it least, of those that the two crystals allow. A relaxation has settled once its forces are under 0.12 eV/Å and the next step promises under 0.03 eV, or once they are under 0.35 eV/Å and two steps have gained under 0.03 eV.", "check_against_measurements": {"summary": "This method failed its comparison with measurements on such contacts. Against published barriers of 12 compound contacts on Si and Ge, half of them sputtered nitrides and most with one reading, it was 0.30 eV off (root mean square). The difference between two contacts was 0.36 eV off, which is worse than the 0.26 eV of predicting none, and had the right sign in only 7 of 18 pairs that differ by 0.2 eV or more. Three of the nitrides, including the worst miss, had an amorphous layer at the interface, which the calculation lacks, but it fails without them too. SiGe and interface energies are unchecked. So these values are this method's, and aren't known to be a real contact's.", "properties": {}}, "notes": ["with one cell, the barrier is that of the arrangement found, and another search could give a different one", "every interface is clean and at 0 K; the search lets the outer 3 to 4 Å of each crystal mix, which for a reactive metal can take up most or all of the contact, as that may be only 11 Å thick", "the search is short and can miss the lowest arrangement, and the barriers have no image lowering or band bending", "the k-mesh is shifted to leave out the zone's centre, so states at a band's very edge aren't sampled; a negative barrier means that the Fermi level lies in the band, and its size is rough", "VASP supplied the band edges' small steps from the k-mesh to the true extrema, and the spin–orbit shift"], "caution": "Some of these results are doubtful; see the notes after them.", "electron_barrier_eV": 0.16, "hole_barrier_eV": 0.96, "hse06_band_gap_eV": 1.12, "interface_energy_J_per_m2": 1.0, "interface_energy_with_no_reservoir_J_per_m2": 1.67, "values_are": "means over the cells", "cells_without_a_result": 0, "barrier_standard_error_eV": 0.14, "barrier_standard_error_is": "from the 0.14 eV by which such a contact's cells usually scatter", "chemical_potentials_against_the_elements_eV": {"Si": 0.0, "Zr": -1.49, "Ru": -1.49}, "cells": [{"contact_face": "(11-20)", "contact_strains_percent": [4.1, -0.3], "area_angstrom2": 88.8, "formula": "Ru25Si125Zr30", "electron_barrier_eV": 0.16, "hole_barrier_eV": 0.96, "interface_energy_J_per_m2": 1.0, "rough_electron_barriers_at_the_semiconductors_upper_and_lower_faces_from_the_field_in_its_middle_eV": [0.08, 0.24], "k_mesh": [4, 2, 1], "largest_force_eV_per_angstrom": 0.082, "relaxation_settled": true, "thickest_mixed_layer_angstrom": 0.0, "contact_atoms": 79, "contact_atoms_over_3.6_angstrom_from_the_semiconductors": 55, "structure_from_the_learned_potential": {"lattice_angstrom": [[7.693, 0.0, 0.0], [0.0, 11.539, 0.0], [-0.014, -0.022, 37.09]], "species": ["Ru", "Ru", "Ru", "Ru", "Ru", "Ru", "Si", "Si", "Si", "Si", "Si", "Si", "Zr", "Zr", "Zr", "Zr", "Zr", "Zr", "Ru", "Ru", "Si", "Si", "Si", "Si", "Si", "Si", "Si", "Si", "Si", "Si", "Si", "Si", "Si", "Si", "Si", "Si", "Si", "Si", "Si", "Si", "Si", "Si", "Si", "Si", "Si", "Si", "Si", "Si", "Si", "Si", "Si", "Si", "Si", "Si", "Si", "Si", "Si", "Si", "Si", "Si", "Si", "Si", "Si", "Si", "Si", "Si", "Si", "Si", "Si", "Si", "Si", "Si", "Si", "Si", "Si", "Si", "Si", "Si", "Si", "Si", "Si", "Si", "Si", "Si", "Si", "Si", "Si", "Si", "Si", "Si", "Si", "Si", "Si", "Si", "Si", "Si", "Si", "Si", "Si", "Si", "Si", "Si", "Si", "Si", "Si", "Si", "Si", "Si", "Si", "Si", "Si", "Si", "Si", "Si", "Si", "Si", "Si", "Si", "Si", "Si", "Si", "Zr", "Zr", "Zr", "Zr", "Zr", "Zr", "Ru", "Ru", "Ru", "Ru", "Ru", "Si", "Si", "Si", "Si", "Si", "Si", "Zr", "Zr", "Zr", "Zr", "Zr", "Zr", "Ru", "Ru", "Ru", "Ru", "Ru", "Ru", "Si", "Si", "Si", "Si", "Si", "Si", "Zr", "Zr", "Zr", "Zr", "Zr", "Zr", "Ru", "Ru", "Ru", "Ru", "Ru", "Ru", "Si", "Si", "Si", "Si", "Si", "Si", "Zr", "Zr", "Zr", "Zr", "Zr", "Zr"], "cartesian_positions_angstrom": [[7.819, 9.631, -15.368], [3.742, 9.63, -15.358], [3.757, 5.279, -14.519], [3.749, 2.431, -14.519], [0.119, 2.43, -14.513], [0.116, 5.28, -14.513], [7.706, 7.714, -13.862], [3.847, 7.712, -13.857], [3.842, 11.546, -13.857], [7.71, 11.544, -13.861], [5.783, 3.848, -13.931], [1.936, 3.855, -13.597], [5.778, 9.629, -13.116], [1.932, 9.624, -12.939], [5.78, 6.169, -12.477], [1.93, 1.405, -12.423], [5.78, 1.536, -12.464], [1.93, 6.308, -12.435], [3.945, 3.857, -12.053], [7.616, 3.856, -12.05], [3.917, 7.917, -11.466], [7.647, 7.918, -11.468], [3.915, 11.331, -11.464], [7.649, 11.331, -11.465], [1.935, 3.862, -10.875], [3.898, 5.636, -10.375], [7.651, 2.083, -10.369], [3.9, 2.08, -10.371], [7.649, 5.634, -10.373], [3.857, 9.622, -9.95], [7.682, 9.622, -9.95], [1.929, 1.95, -8.974], [1.928, 5.745, -8.971], [5.774, 5.805, -8.918], [5.774, 1.895, -8.918], [1.922, 9.618, -8.668], [5.769, 9.622, -8.645], [5.773, 3.849, -7.569], [1.928, 3.845, -7.533], [1.926, 0.07, -7.474], [1.924, 7.626, -7.472], [5.769, 7.645, -7.439], [5.772, 0.057, -7.438], [3.841, 0.027, -6.107], [3.859, 3.847, -6.161], [3.839, 7.667, -6.106], [0.01, 0.027, -6.107], [-0.005, 3.847, -6.161], [0.008, 7.667, -6.107], [3.846, 1.923, -4.76], [3.846, 5.77, -4.76], [3.846, 9.616, -4.76], [0.0, 1.923, -4.76], [0.0, 5.77, -4.76], [0.0, 9.616, -4.76], [5.77, 9.616, -3.4], [5.77, 1.923, -3.4], [5.77, 5.77, -3.4], [1.923, 9.616, -3.4], [1.923, 1.923, -3.4], [1.923, 5.77, -3.4], [5.77, 11.539, -2.04], [5.77, 3.846, -2.04], [5.77, 7.693, -2.04], [1.923, 11.539, -2.04], [1.923, 3.846, -2.04], [1.923, 7.693, -2.04], [0.0, 7.693, -0.68], [0.0, 0.0, -0.68], [0.0, 3.846, -0.68], [3.846, 7.693, -0.68], [3.846, 0.0, -0.68], [3.846, 3.846, -0.68], [0.0, 9.616, 0.68], [0.0, 1.923, 0.68], [0.0, 5.77, 0.68], [3.846, 9.616, 0.68], [3.846, 1.923, 0.68], [3.846, 5.77, 0.68], [1.923, 5.77, 2.04], [1.923, 9.616, 2.04], [1.923, 1.923, 2.04], [5.77, 5.77, 2.04], [5.77, 9.616, 2.04], [5.77, 1.923, 2.04], [1.923, 7.693, 3.4], [1.923, 11.539, 3.4], [1.923, 3.846, 3.4], [5.77, 7.693, 3.4], [5.77, 11.539, 3.4], [5.77, 3.846, 3.4], [3.846, 3.846, 4.76], [3.846, 7.693, 4.76], [3.846, 0.0, 4.76], [0.0, 3.846, 4.76], [0.0, 7.693, 4.76], [0.0, 0.0, 4.76], [3.843, 5.778, 6.084], [3.846, 9.615, 6.173], [3.844, 1.914, 6.082], [7.694, 5.761, 6.114], [7.69, 9.615, 6.176], [7.693, 1.93, 6.113], [1.942, 5.731, 7.433], [1.943, 1.953, 7.43], [5.748, 5.722, 7.427], [5.748, 1.962, 7.426], [5.763, 9.613, 7.565], [1.924, 9.613, 7.555], [1.929, 7.591, 8.85], [5.762, 0.112, 8.852], [1.93, 0.092, 8.847], [5.76, 7.571, 8.855], [2.062, 3.84, 8.831], [5.637, 3.84, 8.837], [0.005, 3.838, 9.949], [7.692, 7.557, 10.296], [7.692, 0.132, 10.295], [3.838, 7.571, 10.313], [3.84, 0.116, 10.311], [3.847, 3.841, 10.481], [1.915, 9.614, 10.834], [5.766, 9.613, 10.714], [1.916, 5.849, 11.494], [5.765, 5.84, 11.494], [1.915, 1.832, 11.493], [5.766, 1.844, 11.497], [7.669, 3.844, 12.193], [0.066, 8.198, 12.627], [7.768, 11.03, 12.627], [3.765, 11.031, 12.641], [3.769, 8.199, 12.641], [5.768, 9.62, 13.339], [1.913, 9.609, 13.612], [3.851, 5.79, 13.481], [3.849, 1.9, 13.482], [7.683, 5.848, 13.566], [7.684, 1.84, 13.566], [1.926, 3.844, 14.111], [5.774, 3.844, 14.21], [1.965, 7.174, 14.88], [5.721, 7.268, 14.808], [1.966, 0.508, 14.873], [5.721, 0.426, 14.81], [3.976, 9.616, 15.071], [-0.154, 9.614, 15.067], [3.917, 5.256, 15.979], [-0.125, 5.254, 16.023], [3.902, 2.435, 15.981], [7.577, 2.432, 16.023], [3.864, 11.523, 16.799], [7.66, 11.533, 16.753], [3.868, 7.707, 16.798], [7.657, 7.695, 16.754], [1.881, 3.856, 16.745], [5.754, 3.837, 17.024], [1.902, 9.615, 17.175], [5.772, 9.615, 17.388], [1.905, 1.404, 18.129], [5.77, 1.39, 18.172], [1.907, 6.3, 18.14], [5.769, 6.288, 18.168], [3.688, 3.844, 18.404], [0.124, 3.844, 18.437], [3.934, 11.003, 19.289], [-0.086, 11.004, 19.275], [3.95, 8.216, 19.291], [7.582, 8.216, 19.276], [3.808, 5.759, 20.064], [7.712, 5.764, 20.078], [3.804, 1.922, 20.06], [7.716, 1.918, 20.076], [1.924, 9.596, 19.9], [5.77, 9.62, 20.282], [1.913, 3.841, 20.66], [5.76, 3.841, 20.437], [1.92, 7.264, 21.363], [5.758, 7.125, 21.423], [1.92, 0.408, 21.353], [5.757, 0.569, 21.43]]}, "structure_relaxed_in_r2scan": {"lattice_angstrom": [[7.693, 0.0, 0.0], [0.0, 11.539, 0.0], [-0.009, -0.045, 37.177]], "species": ["Ru", "Ru", "Ru", "Ru", "Ru", "Ru", "Si", "Si", "Si", "Si", "Si", "Si", "Zr", "Zr", "Zr", "Zr", "Zr", "Zr", "Ru", "Ru", "Si", "Si", "Si", "Si", "Si", "Si", "Si", "Si", "Si", "Si", "Si", "Si", "Si", "Si", "Si", "Si", "Si", "Si", "Si", "Si", "Si", "Si", "Si", "Si", "Si", "Si", "Si", "Si", "Si", "Si", "Si", "Si", "Si", "Si", "Si", "Si", "Si", "Si", "Si", "Si", "Si", "Si", "Si", "Si", "Si", "Si", "Si", "Si", "Si", "Si", "Si", "Si", "Si", "Si", "Si", "Si", "Si", "Si", "Si", "Si", "Si", "Si", "Si", "Si", "Si", "Si", "Si", "Si", "Si", "Si", "Si", "Si", "Si", "Si", "Si", "Si", "Si", "Si", "Si", "Si", "Si", "Si", "Si", "Si", "Si", "Si", "Si", "Si", "Si", "Si", "Si", "Si", "Si", "Si", "Si", "Si", "Si", "Si", "Si", "Si", "Si", "Zr", "Zr", "Zr", "Zr", "Zr", "Zr", "Ru", "Ru", "Ru", "Ru", "Ru", "Si", "Si", "Si", "Si", "Si", "Si", "Zr", "Zr", "Zr", "Zr", "Zr", "Zr", "Ru", "Ru", "Ru", "Ru", "Ru", "Ru", "Si", "Si", "Si", "Si", "Si", "Si", "Zr", "Zr", "Zr", "Zr", "Zr", "Zr", "Ru", "Ru", "Ru", "Ru", "Ru", "Ru", "Si", "Si", "Si", "Si", "Si", "Si", "Zr", "Zr", "Zr", "Zr", "Zr", "Zr"], "cartesian_positions_angstrom": [[7.7, 9.664, -15.396], [3.842, 9.662, -15.392], [3.997, 5.313, -14.522], [3.694, 2.449, -14.526], [0.154, 2.45, -14.524], [-0.15, 5.315, -14.519], [7.659, 7.749, -13.892], [3.882, 7.746, -13.891], [3.843, 11.564, -13.887], [7.697, 11.565, -13.889], [5.77, 3.674, -13.934], [1.924, 4.001, -13.735], [5.77, 9.65, -13.092], [1.924, 9.664, -13.06], [5.771, 6.169, -12.529], [1.924, 1.469, -12.497], [5.77, 1.488, -12.448], [1.923, 6.341, -12.522], [3.894, 3.876, -12.083], [7.645, 3.877, -12.082], [3.894, 7.933, -11.505], [7.646, 7.934, -11.506], [3.846, 11.342, -11.491], [7.694, 11.34, -11.493], [1.923, 3.938, -10.856], [3.857, 5.631, -10.428], [7.672, 2.141, -10.408], [3.866, 2.141, -10.407], [7.681, 5.631, -10.427], [3.844, 9.628, -9.976], [7.692, 9.628, -9.976], [1.922, 2.007, -8.962], [1.922, 5.658, -8.948], [5.769, 5.83, -8.973], [5.769, 1.908, -8.964], [1.922, 9.62, -8.669], [5.768, 9.629, -8.666], [5.768, 3.869, -7.598], [1.923, 3.841, -7.442], [1.923, 0.088, -7.494], [1.923, 7.604, -7.505], [5.769, 7.647, -7.45], [5.769, 0.073, -7.457], [3.836, 0.025, -6.117], [3.874, 3.843, -6.135], [3.831, 7.67, -6.118], [0.009, 0.025, -6.118], [-0.029, 3.843, -6.135], [0.014, 7.669, -6.119], [3.846, 1.923, -4.76], [3.846, 5.77, -4.76], [3.846, 9.616, -4.76], [0.0, 1.923, -4.76], [0.0, 5.77, -4.76], [0.0, 9.616, -4.76], [5.77, 9.616, -3.4], [5.77, 1.923, -3.4], [5.77, 5.77, -3.4], [1.923, 9.616, -3.4], [1.923, 1.923, -3.4], [1.923, 5.77, -3.4], [5.77, 11.539, -2.04], [5.77, 3.846, -2.04], [5.77, 7.693, -2.04], [1.923, 11.539, -2.04], [1.923, 3.846, -2.04], [1.923, 7.693, -2.04], [0.0, 7.693, -0.68], [0.0, 0.0, -0.68], [0.0, 3.846, -0.68], [3.846, 7.693, -0.68], [3.846, 0.0, -0.68], [3.846, 3.846, -0.68], [0.0, 9.616, 0.68], [0.0, 1.923, 0.68], [0.0, 5.77, 0.68], [3.846, 9.616, 0.68], [3.846, 1.923, 0.68], [3.846, 5.77, 0.68], [1.923, 5.77, 2.04], [1.923, 9.616, 2.04], [1.923, 1.923, 2.04], [5.77, 5.77, 2.04], [5.77, 9.616, 2.04], [5.77, 1.923, 2.04], [1.923, 7.693, 3.4], [1.923, 11.539, 3.4], [1.923, 3.846, 3.4], [5.77, 7.693, 3.4], [5.77, 11.539, 3.4], [5.77, 3.846, 3.4], [3.846, 3.846, 4.76], [3.846, 7.693, 4.76], [3.846, 0.0, 4.76], [0.0, 3.846, 4.76], [0.0, 7.693, 4.76], [0.0, 0.0, 4.76], [3.842, 5.786, 6.079], [3.846, 9.615, 6.186], [3.844, 1.908, 6.088], [7.698, 5.766, 6.116], [7.689, 9.615, 6.188], [7.697, 1.928, 6.122], [1.95, 5.75, 7.45], [1.948, 1.943, 7.459], [5.745, 5.748, 7.43], [5.748, 1.944, 7.445], [5.764, 9.612, 7.585], [1.923, 9.616, 7.574], [1.921, 7.599, 8.888], [5.769, 0.11, 8.896], [1.922, 0.088, 8.892], [5.767, 7.569, 8.889], [2.064, 3.851, 8.846], [5.627, 3.854, 8.821], [-0.012, 3.854, 9.965], [7.69, 7.527, 10.356], [7.691, 0.134, 10.359], [3.847, 7.562, 10.379], [3.849, 0.103, 10.379], [3.868, 3.837, 10.497], [1.92, 9.605, 10.922], [5.772, 9.598, 10.759], [1.958, 5.825, 11.578], [5.746, 5.828, 11.567], [1.954, 1.844, 11.575], [5.748, 1.833, 11.573], [7.642, 3.829, 12.191], [0.165, 8.171, 12.672], [7.855, 11.026, 12.675], [3.665, 11.025, 12.697], [3.67, 8.176, 12.698], [5.756, 9.624, 13.358], [1.914, 9.571, 13.815], [3.856, 5.796, 13.571], [3.86, 1.868, 13.566], [7.69, 5.801, 13.596], [7.692, 1.862, 13.6], [1.948, 3.812, 14.159], [5.761, 3.838, 14.292], [1.925, 7.068, 15.005], [5.761, 7.27, 14.842], [1.93, 0.54, 14.932], [5.759, 0.425, 14.882], [4.009, 9.612, 15.135], [-0.188, 9.611, 15.116], [4.005, 5.261, 16.041], [-0.208, 5.26, 16.057], [3.952, 2.433, 16.041], [7.539, 2.424, 16.066], [3.845, 11.541, 16.832], [7.686, 11.532, 16.82], [3.88, 7.698, 16.831], [7.648, 7.702, 16.826], [1.895, 4.026, 16.775], [5.758, 3.772, 17.213], [1.92, 9.622, 17.184], [5.76, 9.623, 17.372], [1.913, 1.5, 18.121], [5.773, 1.247, 18.314], [1.916, 6.415, 18.296], [5.764, 6.285, 18.21], [3.652, 3.863, 18.476], [0.174, 3.863, 18.496], [3.636, 11.028, 19.322], [0.194, 11.027, 19.315], [4.019, 8.214, 19.34], [7.506, 8.216, 19.334], [3.846, 5.777, 20.15], [7.678, 5.778, 20.154], [3.775, 1.926, 20.128], [7.75, 1.926, 20.137], [1.917, 9.377, 20.002], [5.761, 9.872, 20.113], [1.916, 3.884, 20.696], [5.761, 3.829, 20.455], [1.917, 7.169, 21.529], [5.762, 7.309, 21.408], [1.918, 0.35, 21.417], [5.759, 0.624, 21.528]]}}], "notes_on_the_results": {"notes": ["at electron barriers under 0.11 eV the Fermi level is inside r²SCAN's own conduction band, whose electrons may hold the barrier up", "the search could add or remove atoms at the chemical potentials given, as if from a reservoir, and the interface energy includes what that gained; had the two crystals been their only source, with pure elements left over, the same cells would give 1.67 J/m², or less if those elements reacted in turn"]}, "run_times": ["structure search with the learned potential PET-MAD (180 atoms): 917 s on 16 vCPUs (AMD EPYC).", "r²SCAN relaxation in our DFT code (180 atoms): 466 s on 16 vCPUs (AMD EPYC).", "r²SCAN single point in our DFT code (180 atoms): 426 s on 16 vCPUs (AMD EPYC)."]}